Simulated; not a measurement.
{"formula": "AuCdSb", "space_group": "F-43m", "property": "optical response and colour of a metal", "method": {"name": "r²SCAN", "program": "dft", "known_error": "In our tests on 21 metals, its reflectance near 633 nm missed the measured one by 4 percentage points in the median, but by 19 to 28 in copper, TiN and AuAl₂, and in an earlier test by 38 in VN."}, "notes": ["The spectrum is that of independent particles, without local fields or spin–orbit coupling. The free electrons' damping isn't calculated, but taken as 0.1 eV. The transitions between bands are smeared by 0.1 eV, and their lifetimes, which would smooth peaks and dips, are left out.", "A reflectance is a flat surface's at normal incidence, and the colour is that of its mirror reflection in daylight. They and ε are means over polarisations. The film is free-standing and has that mean ε, and the sunlight is AM1.5G. The sphere is far smaller than the wavelength, and a value for a range is a mean over photon energy. The dip is the lowest clear local minimum from 390 to 750 nm, and its place is only rough.", "r²SCAN puts the filled d bands of Au too high, so any transitions from them begin too low, in a true metal by some tenths of an eV.", "The lowest plasmon is taken as the first energy at which ε₁ rises through zero with an ε₂ under 2, or under 5 if that zero is sharp. The strongest peak of energy loss can lie far higher. Over 8 eV ε₁ often grazes zero, so the plasmon can be many eV wide, and another zero could have counted. Its energy hasn't been tested against measurement."], "values": {"unscreened_plasma_energy_of_free_electrons_eV": 4.72, "lowest_plasmon_eV": 10.88, "interband_onset_eV": null, "reflectance_percent": {"450 nm": 67, "550 nm": 54, "633 nm": 48, "650 nm": 48}, "permittivity_at_633_nm": {"ε1": 10, "ε2": 19}, "dip_in_reflectance": {"wavelength_nm": 680, "reflectance_percent": 48}, "interband_ε2": {"0.5 eV": 22, "0.75 eV": 22, "1 eV": 17, "1.25 eV": 20, "1.5 eV": 19, "2 eV": 20, "3 eV": 18, "5 eV": 5.8}, "colour_CIELAB": {"L*": 78, "a*": -2, "b*": -11, "C*": 11}, "sunlight_absorbed_by_an_opaque_piece_percent": 44, "daylight_through_a_10_nm_film_percent": 17, "absorption_of_a_small_sphere_in_water_um2_per_um3": {"400 to 700 nm": 9.6, "700 to 1350 nm": 6.2}, "mean_interband_ε2_from_800_to_2500_nm": 20}, "structure": {"cell": {"a": 6.605}, "sites": [["Au", "4a", 0, 0, 0], ["Cd", "4c", 0.25, 0.25, 0.25], ["Sb", "4d", 0.75, 0.75, 0.75]], "relaxed_in": "r²SCAN", "starting_structure": "a calculated one from the Materials Project"}, "ground_state": {"method": "r²SCAN", "program": "dft", "energy_above_hull_meV_per_atom": 8, "magnetic_order": "none"}, "notes_on_the_results": {"notes": ["The mean ε₁ first rises through zero at 1.06 eV, but with an ε₂ of 18 that is too damped to count as a plasmon. The lowest zero that is sharp, or has little loss, is the plasmon at 10.88 eV.", "Up to 8 eV, the mean ε₂ of the transitions between bands has a local peak of 35 at 2.5 eV. It is already over 1 at 0.3 eV, the lowest energy that is looked at, so no onset is given. A clear window, in which it stays under 1 just above the plasmon, is looked for only where the plasmon lies under 5 eV.", "The absorption of a small sphere of it in water has no strong, clear peak between 0.5 and 5 eV, but rises to 91 μm² per μm³ by 5 eV. The sphere's plasmon needs ε₁ near −3.5 and a small ε₂."]}, "run_times": {"this_property": ["r²SCAN single point with independent-particle optics (3 atoms, 9×9×9 k-mesh, 21 empty bands): 59 s on 4 vCPUs (AMD EPYC)."]}}